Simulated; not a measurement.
{"formula": "CaLa2Bi9", "space_group": "P4/mmm", "property": "optical response and colour of a metal", "method": {"name": "r²SCAN+rVV10", "program": "dft", "known_error": "In our tests on 21 metals, its reflectance near 633 nm missed the measured one by 4 percentage points in the median, but by 19 to 28 in copper, TiN and AuAl₂, and in an earlier test by 38 in VN."}, "notes": ["The spectrum is that of independent particles, without local fields or spin–orbit coupling. The free electrons' damping isn't calculated, but taken as 0.1 eV. The transitions between bands are smeared by 0.1 eV, and their lifetimes, which would smooth peaks and dips, are left out.", "A reflectance is a flat surface's at normal incidence, and the colour is that of its mirror reflection in daylight. They and ε are means over polarisations. The film is free-standing and has that mean ε, and the sunlight is AM1.5G. The sphere is far smaller than the wavelength, and a value for a range is a mean over photon energy.", "r²SCAN+rVV10 misplaces the f levels of La, so the transitions from or to them are unreliable.", "The lowest plasmon is taken as the first energy at which ε₁ rises through zero with an ε₂ under 2, or under 5 if that zero is sharp. The strongest peak of energy loss can lie far higher. Over 8 eV ε₁ often grazes zero, so the plasmon can be many eV wide, and another zero could have counted. Its energy hasn't been tested against measurement."], "caution": "The crystal's structure or ground state is in some doubt; see the notes after the results.", "values": {"unscreened_plasma_energy_of_free_electrons_eV": 5.66, "least_unscreened_plasma_energy_over_polarisations_eV": 5.19, "polarisation_of_plasmon_and_onset": "across c", "lowest_plasmon_eV": 13.51, "interband_onset_eV": null, "reflectance_percent": {"450 nm": 65, "550 nm": 69, "633 nm": 73, "650 nm": 73}, "permittivity_at_633_nm": {"ε1": -18, "ε2": 24}, "interband_ε2": {"0.5 eV": 76, "0.75 eV": 47, "1 eV": 40, "1.25 eV": 38, "1.5 eV": 35, "2 eV": 22, "3 eV": 13, "5 eV": 5.7}, "plasmonic_quality_−ε1/ε2_at_633_nm": 0.78, "colour_CIELAB": {"L*": 86, "a*": 2, "b*": 3, "C*": 4}, "sunlight_absorbed_by_an_opaque_piece_percent": 28, "daylight_through_a_10_nm_film_percent": 20, "width_of_hyperbolic_range_eV": 0.0, "absorption_of_a_small_sphere_in_water_um2_per_um3": {"400 to 700 nm": 13, "700 to 1350 nm": 3.4}, "mean_interband_ε2_from_800_to_2500_nm": 43}, "structure": {"cell": {"a": 4.94, "c": 15.048}, "sites": [["Ca", "1a", 0, 0, 0], ["La", "2g", 0, 0, 0.3354], ["Bi", "1c", 0.5, 0.5, 0], ["Bi", "2e", 0, 0.5, 0.5], ["Bi", "2h", 0.5, 0.5, 0.3323], ["Bi", "4i", 0, 0.5, 0.1638]], "relaxed_in": "r²SCAN+rVV10", "starting_structure": "a calculated one from the Alexandria database"}, "ground_state": {"method": "r²SCAN+rVV10", "program": "dft", "energy_above_hull_meV_per_atom": 35, "magnetic_order": "none"}, "notes_on_the_results": {"notes": ["The free electrons' plasma energy is 5.66 eV (5.9 across c and 5.2 along c). The plasmon is given for light polarised across c, where the crystal conducts best. With the transitions between bands, the lowest plasmon lies at 13.51 eV, where that polarisation's ε₁ rises through zero and ε₂, with the free electrons' part, is 0.65.", "For light polarised across c, the ε₂ of the transitions between bands is already over 1 at 0.3 eV, the lowest energy that is looked at, so no onset is given. A clear window, in which it stays under 1 just above the plasmon, is looked for only where the plasmon lies under 5 eV.", "The absorption of a small sphere of it in water has no strong, clear peak between 0.5 and 5 eV, but rises to 93 μm² per μm³ by 5 eV. The sphere's plasmon needs ε₁ near −3.5 and a small ε₂.", "The remaining notes are on the crystal's structure and ground state.", "Spin–orbit coupling takes the ground state's density of states at the Fermi level from 0.53 to 0.69 per eV per atom. So large a change may come from a sharp peak, and is then unreliable."]}, "run_times": {"this_property": ["r²SCAN+rVV10 single point with independent-particle optics (12 atoms, 243 k-points, 215 bands, k·p interpolation between the k-points): 82 s on 16 vCPUs (AMD EPYC)."]}}